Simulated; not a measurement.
{"formula": "PbBiO(AsO4)", "space_group": "C2/m", "property": "electronic permittivity and Born charges", "method": {"name": "HSE06 perturbation theory, with the ions held, on the structure from r²SCAN", "program": "dft", "known_error": "In our tests of HSE06 on 19 crystals without moments, the electronic permittivity was typically 2% from the measured one, and at worst 35% too low."}, "notes": ["The indices and the reflectance, at normal incidence, hold well below the gap and above the vibrations, and the polarisability is by Clausius and Mossotti's relation. A single permittivity is a mean over directions, and the single index and the reflectance follow from the mean electronic permittivity. The principal indices are listed lowest first, and the birefringence is their spread.", "Tensors have x along a and y in the plane of a and b, and a Born tensor is that of the atom at its site's listed position, with a row for each direction of the field. An element's sites are numbered in the structure's order.", "The values leave out spin–orbit coupling.", "The remaining notes are on the crystal's structure and ground state.", "A real form can lie above another if it is made at high pressure or temperature. DFT can also misrank two forms, as r²SCAN puts rutile above anatase, and hcp Co above bcc.", "With spin–orbit coupling a gap in r²SCAN is usually too narrow, so it needn't be nearer the real one than the gap without."], "caution": "Some of these results are doubtful; see the notes after them.", "structure": {"cell": {"a": 13.301, "b": 5.531, "c": 7.086, "beta": 112.44}, "sites": [["Pb", "4i", 0.1618, 0, 0.1241], ["Bi", "4i", 0.486, 0, 0.746], ["As", "4i", 0.1623, 0, 0.6509], ["O", "4g", 0, 0.2651, 0], ["O", "4i", 0.0863, 0, 0.3991], ["O", "4i", 0.2972, 0, 0.697], ["O", "8j", 0.1401, 0.247, 0.7729]], "relaxed_in": "r²SCAN", "starting_structure": "a calculated one from the Materials Project"}, "values": {"electronic_permittivity": 4.44, "refractive_index": 2.11, "principal_refractive_indices": [2.063, 2.093, 2.165], "birefringence": 0.102, "reflectance_below_the_gap": 0.127, "electronic_polarisability_Å3_per_formula_unit": 15.4, "electronic_permittivity_tensor": [[4.6, 0, -0.17], [0, 4.38, 0], [-0.17, 0, 4.34]], "born_charges_e": [{"site": "Pb", "mean": 3.38, "tensor": [[3.68, 0, 0.08], [0, 3.41, 0], [-0.08, 0, 3.07]]}, {"site": "Bi", "mean": 4.43, "tensor": [[5.08, 0, -0.38], [0, 4.53, 0], [-0.5, 0, 3.67]]}, {"site": "As", "mean": 4.0, "tensor": [[3.88, 0, -0.55], [0, 3.67, 0], [0.35, 0, 4.45]]}, {"site": "O1", "mean": -2.57, "tensor": [[-2.05, 0, 0.21], [0, -2.82, 0], [0.08, 0, -2.85]]}, {"site": "O2", "mean": -2.17, "tensor": [[-1.6, 0, 0.27], [0, -1.81, 0], [0.24, 0, -3.11]]}, {"site": "O3", "mean": -2.38, "tensor": [[-3.87, 0, -0.42], [0, -1.85, 0], [-0.55, 0, -1.43]]}, {"site": "O4", "mean": -2.34, "tensor": [[-2.56, 0.83, 0.4], [0.62, -2.57, -0.2], [0.23, -0.23, -1.89]]}]}, "ground_state": {"method": "r²SCAN", "program": "dft", "energy_above_hull_meV_per_atom": 14, "magnetic_order": "none"}, "notes_on_the_results": {"notes": ["Those differ slightly, which adds to the error of any difference between the runs, and can by itself fail a check.", "The field's k-mesh was a little too coarse. So HSE06's response is corrected by two thirds of the change that r²SCAN shows from that mesh to a converged one, since HSE06's electronic permittivity changed by about that share in our tests. Uncorrected, the mean electronic permittivity is 4.38.", "The structure's stability wasn't tested in HSE06. In r²SCAN a vibration at Γ is imaginary, at 35i cm⁻¹.", "The remaining notes are on the crystal's structure and ground state.", "The crystal lies 14 meV per atom above another structure of this formula, one from OQMD in space group P-1.", "Without spin–orbit coupling, a wide gap in r²SCAN of an oxide of Bi is typically within about 10% of the measured edge of absorption."]}, "run_times": {"this_property": ["HSE06 single point (16 atoms, 12 k-points): 13 s on 16 vCPUs (AMD EPYC).", "HSE06 DFPT permittivity and Born charges with their ground state (16 atoms, 12 k-points): 7.2 min on 16 vCPUs (AMD EPYC).", "r²SCAN DFPT permittivity and Born charges with their ground state (16 atoms, 12 k-points): 1.8 min on 4 vCPUs (AMD EPYC).", "r²SCAN DFPT permittivity and Born charges with their ground state (16 atoms, 48 k-points, further k-points of its own for the field's response): 29 s on 16 vCPUs (AMD EPYC).", "Together these used 2.2 vCPU-hours."]}}